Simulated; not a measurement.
{"formula": "FeH10C8O12", "space_group": "P-1", "property": "phonon spectrum", "method": {"name": "harmonic phonons by finite displacements in r²SCAN+U+rVV10", "program": "Our DFT code for the forces and phonopy 4.13 for the interpolation, with our own scripts for the force constants and sums", "known_error": "In our tests of r²SCAN, 11 of 136 crystals with a measured structure had an imaginary mode, and in 7 crystals whose lowest mode was at 20i to 73i cm⁻¹, VASP's lay within 9 cm⁻¹ of it."}, "notes": ["The force constants are from frozen waves at 8 distinct wavevectors, on a superlattice that is at least 10 Å across.", "The LO–TO splitting is from Born charges and ε∞ found by perturbation theory in our DFT code with PBEsol+U, on the crystal as relaxed in PBEsol+U, with a U of 3.5 eV on Fe, so the longitudinal modes and the highest frequency are less sure than the rest.", "The optical frequencies at Γ are without the shift of the longitudinal modes.", "The zone's boundary is listed only where a wave doubles the cell.", "The dispersion's lines are in the reciprocal axes of the conventional cell, and run from Γ up to the wave that doubles the primitive cell. A point with * is interpolated, which is least sure for the lowest branches, and can make a real mode imaginary. At ζ = 0 the longitudinal modes have their shift for that direction. Only the lowest and the highest modes are listed, and … stands for the rest.", "A negative frequency is an imaginary one.", "Wavevectors q are in the reciprocal axes of the conventional cell.", "The remaining notes are on the crystal's structure and ground state.", "In our tests on oxides, the gap in r²SCAN with a U missed measured ones by 0.5 eV on average, and was about as often too wide as too narrow.", "r²SCAN+U+rVV10 can choose the wrong magnetic order, or give one to a crystal that really has none."], "caution": "Some of these results are doubtful; see the notes after them.", "structure": {"cell": {"a": 5.064, "b": 7.255, "c": 8.744, "alpha": 65.12, "beta": 76.65, "gamma": 75.45}, "sites": [["Fe", "1a", 0, 0, 0], ["H", "1b", 0, 0, 0.5], ["H", "1g", 0, 0.5, 0.5], ["H", "2i", 0.0998, 0.3822, 0.8551], ["H", "2i", 0.1837, 0.2981, 0.0358], ["H", "2i", 0.2339, 0.8301, 0.2807], ["H", "2i", 0.4635, 0.7833, 0.1375], ["C", "2i", 0.3287, 0.3173, 0.281], ["C", "2i", 0.365, 0.7973, 0.5667], ["C", "2i", 0.3693, 0.3327, 0.436], ["C", "2i", 0.3975, 0.818, 0.7201], ["O", "2i", 0.1408, 0.3794, 0.1929], ["O", "2i", 0.1829, 0.8749, 0.4664], ["O", "2i", 0.2024, 0.2607, 0.9362], ["O", "2i", 0.2269, 0.4152, 0.5374], ["O", "2i", 0.2648, 0.9172, 0.8067], ["O", "2i", 0.2624, 0.8084, 0.1744]], "relaxed_in": "r²SCAN+U+rVV10 (U = 2.5 eV on Fe)", "starting_structure": "a measured one from the Crystallography Open Database"}, "values": {"has_imaginary_modes": true, "most_imaginary_frequency_cm-1": -719, "most_imaginary_at": "Γ", "highest_frequency_cm-1": 3499, "optical_frequencies_at_gamma_cm-1": [-719, -46, 77, 96, 102, 104, 119, 121, 134, 136, 147, 150, 160, 166, 181, 181, 198, 217, 232, 238, 257, 263, 265, 270, 290, 299, 312, 319, 343, 364, 406, 414, 440, 457, 546, 578, 620, 631, 634, 640, 640, 646, 654, 671, 674, 698, 739, 757, 765, 786, 790, 790, 797, 821, 845, 874, 914, 935, 956, 967, 1078, 1089, 1096, 1117, 1139, 1170, 1225, 1244, 1524, 1569, 1602, 1612, 1629, 1644, 1653, 1656, 1667, 1670, 1681, 1703, 1836, 1841, 3130, 3137, 3235, 3261, 3437, 3446, 3460, 3472], "highest_longitudinal_frequency_at_gamma_cm-1": 3499, "frequencies_at_zone_boundary_cm-1": {"q = (0, 0, 1/2)": [-714, 33, 45, 46, 74, 100, 101, 107, 115, 119, 126, 132, 146, 146, 156, 157, 168, 179, 180, 204, 219, 232, 245, 249, 252, 276, 284, 289, 301, 308, 326, 330, 376, 411, 416, 456, 526, 547, 593, 599, 631, 632, 638, 639, 646, 654, 671, 689, 699, 740, 750, 778, 786, 789, 792, 802, 820, 851, 876, 915, 935, 954, 968, 1080, 1087, 1098, 1116, 1139, 1170, 1225, 1243, 1524, 1578, 1606, 1622, 1634, 1642, 1655, 1670, 1671, 1674, 1694, 1703, 1836, 1841, 3133, 3166, 3236, 3264, 3442, 3447, 3477, 3487], "q = (1/2, 0, 0)": [-705, 56, 72, 79, 88, 92, 97, 103, 115, 120, 123, 126, 141, 152, 160, 162, 167, 177, 181, 207, 220, 230, 235, 259, 262, 270, 290, 301, 312, 316, 317, 348, 360, 399, 412, 447, 535, 543, 599, 633, 635, 638, 639, 642, 647, 652, 657, 696, 707, 743, 750, 779, 792, 792, 795, 805, 842, 849, 874, 912, 937, 955, 1023, 1079, 1088, 1098, 1118, 1141, 1170, 1237, 1242, 1568, 1586, 1592, 1606, 1628, 1647, 1653, 1656, 1674, 1676, 1713, 1713, 1836, 1840, 3125, 3129, 3265, 3277, 3443, 3446, 3460, 3463], "q = (1/2, 0, 1/2)": [-696, 65, 71, 85, 94, 100, 100, 110, 115, 116, 133, 135, 135, 145, 154, 159, 170, 180, 184, 188, 211, 231, 248, 259, 267, 276, 292, 301, 302, 314, 320, 330, 373, 399, 407, 450, 538, 544, 607, 631, 632, 634, 636, 645, 647, 651, 662, 697, 697, 738, 760, 770, 791, 793, 794, 810, 836, 855, 876, 916, 937, 954, 985, 1079, 1087, 1099, 1118, 1140, 1170, 1234, 1243, 1567, 1586, 1590, 1610, 1629, 1645, 1658, 1663, 1663, 1678, 1698, 1730, 1835, 1841, 3129, 3130, 3266, 3277, 3440, 3445, 3461, 3469], "q = (1/2, 1/2, 1/2)": [-410, -318, 68, 91, 99, 105, 108, 111, 112, 112, 125, 130, 146, 150, 159, 165, 170, 178, 180, 191, 200, 215, 220, 251, 262, 264, 269, 296, 306, 310, 324, 332, 335, 384, 399, 415, 447, 584, 591, 608, 611, 633, 636, 639, 639, 653, 656, 675, 684, 748, 749, 768, 787, 792, 793, 802, 810, 863, 866, 911, 947, 960, 986, 1083, 1085, 1105, 1109, 1152, 1159, 1233, 1242, 1563, 1570, 1596, 1620, 1630, 1642, 1643, 1666, 1676, 1692, 1699, 1705, 1835, 1841, 3128, 3129, 3250, 3298, 3443, 3449, 3457, 3464], "q = (1/2, 1/2, 0)": [-359, -304, 65, 81, 82, 98, 106, 107, 114, 120, 126, 136, 149, 152, 153, 158, 164, 179, 193, 196, 208, 227, 231, 239, 255, 265, 277, 280, 297, 314, 332, 338, 357, 380, 383, 407, 452, 585, 592, 599, 626, 635, 636, 639, 642, 650, 662, 674, 681, 750, 762, 763, 775, 792, 792, 807, 808, 861, 862, 913, 946, 964, 992, 1084, 1084, 1104, 1110, 1152, 1159, 1233, 1242, 1554, 1566, 1601, 1614, 1633, 1637, 1649, 1665, 1672, 1679, 1704, 1709, 1834, 1843, 3125, 3128, 3251, 3295, 3437, 3445, 3461, 3463], "q = (0, 1/2, 1/2)": [-258, -238, 45, 70, 73, 93, 96, 103, 116, 123, 134, 134, 138, 163, 163, 172, 176, 180, 191, 205, 214, 220, 229, 244, 251, 260, 270, 273, 302, 315, 330, 336, 347, 380, 418, 433, 451, 588, 591, 599, 607, 629, 636, 640, 641, 666, 672, 679, 681, 755, 760, 770, 789, 792, 792, 801, 841, 866, 870, 914, 934, 955, 968, 1083, 1085, 1106, 1109, 1152, 1159, 1226, 1244, 1531, 1559, 1609, 1612, 1628, 1647, 1662, 1665, 1669, 1673, 1703, 1710, 1835, 1842, 3136, 3156, 3250, 3251, 3439, 3453, 3463, 3483], "q = (0, 1/2, 0)": [-140, -133, 50, 58, 79, 82, 87, 102, 104, 115, 118, 134, 149, 160, 164, 170, 174, 190, 204, 211, 218, 225, 238, 244, 256, 264, 279, 288, 303, 319, 341, 350, 376, 401, 402, 434, 472, 585, 592, 598, 625, 634, 638, 640, 641, 664, 675, 676, 679, 760, 765, 778, 782, 791, 792, 800, 837, 864, 873, 914, 934, 960, 974, 1084, 1085, 1104, 1112, 1152, 1159, 1227, 1246, 1525, 1564, 1615, 1616, 1627, 1648, 1660, 1664, 1664, 1676, 1683, 1706, 1834, 1843, 3128, 3146, 3248, 3251, 3439, 3458, 3462, 3476]}, "dispersion_cm-1": {"(ζ, 0, 0)": {"ζ = 0": [-48, 0, 0, 0, 76, 90, 102, 104, 107, 119, 133, 134, 147, 150, 160, 165, 181, "…", 3301, 3437, 3446, 3466, 3472], "ζ = 1/4*": [-446, 35, 52, 82, 90, 95, 100, 112, 112, 121, 127, 138, 149, 155, 164, "…", 3292, 3439, 3448, 3461, 3469], "ζ = 1/2": [-705, 56, 72, 79, 88, 92, 97, 103, 115, 120, 123, 126, 141, 152, 160, "…", 3277, 3443, 3446, 3459, 3463]}, "(0, ζ, 0)": {"ζ = 0": [-199, -44, 0, 0, 0, 78, 99, 102, 104, 119, 126, 134, 140, 150, 156, 160, 166, "…", 3262, 3437, 3446, 3472, 3480], "ζ = 1/4*": [-179, -89, 33, 37, 68, 78, 97, 102, 106, 112, 130, 132, 141, 156, 160, "…", 3259, 3438, 3451, 3468, 3478], "ζ = 1/2": [-140, -133, 50, 58, 79, 82, 87, 102, 104, 115, 118, 134, 149, 160, 164, "…", 3251, 3439, 3458, 3462, 3476]}, "(0, 0, ζ)": {"ζ = 0": [-716, 0, 0, 0, 76, 93, 98, 102, 104, 119, 127, 134, 144, 150, 155, 160, 174, "…", 3266, 3437, 3456, 3472, 3491], "ζ = 1/4*": [-715, 23, 28, 54, 66, 76, 100, 108, 112, 121, 130, 137, 143, 147, 157, "…", 3265, 3439, 3452, 3475, 3489], "ζ = 1/2": [-714, 33, 45, 46, 74, 100, 101, 107, 115, 119, 126, 132, 146, 146, 156, "…", 3264, 3442, 3447, 3477, 3487]}}, "density_of_states": {"bin_width_cm-1": 200, "percent_of_modes": [19, 15, 6, 17, 8, 7, 2, 3, 10, 2, 0, 0, 0, 0, 0, 2, 2, 4], "percent_imaginary": 1.5}, "mean_frequency_cm-1": null, "zero_point_energy_meV_per_atom": null, "vibrational_entropy_J_per_K_mol_atoms": null, "isochoric_heat_capacity_J_per_K_mol_atoms": null}, "ground_state": {"method": "r²SCAN+U+rVV10", "program": "our DFT code", "energy_above_hull_meV_per_atom": 195, "magnetic_order": "ferromagnetic", "kind_of_order_is_decided_in_this_method": false}, "notes_on_the_results": {"notes": ["There are imaginary modes at 8 of the 8 wavevectors that were calculated. The lowest calculated mode is 719i cm⁻¹ at Γ. It has 84% of its kinetic energy on H and 11% on C. H moves furthest. So the crystal would distort at 0 K, unless zero-point motion prevents it. Heat can make such a structure stable, which harmonic phonons can't show.", "The sums over the modes don't count as values, since they need every mode to be real. With every imaginary mode, which is 1.5% of all, taken as a real one of the same size, the sums over the zone give a mean frequency of 936 cm⁻¹, a zero-point energy of 174.0 meV per atom, and at 298 K an entropy of 12.4 and a heat capacity of 11.8 J/(K·mol of atoms). The lowest gap in the spectrum runs from 729 to 736 cm⁻¹.", "The forces are those of its calculated ferromagnetic order at 0 K.", "The remaining notes are on the crystal's structure and ground state.", "Its volume ends 5% smaller than in the measured structure from which it began. The calculation leaves out thermal and zero-point expansion.", "The magnetic order is undecided, since the lowest states are too close to rank with confidence."]}, "run_times": {"this_property": ["Our DFT code, r²SCAN+U+rVV10 single point, 442 runs (spin-polarised): from 23 s (31 atoms, 96 k-points) to 2.8 min (62 atoms, 48 k-points) on 16 vCPUs, summing to 9.1 h.", "Our DFT code, PBEsol+U single point, 2 runs (31 atoms, 45 k-points, spin-polarised): 10 to 11 s each on 16 vCPUs (AMD EPYC).", "Our DFT code, PBEsol+U search for the lowest filling of the orbitals (31 atoms, 12 k-points, spin-polarised, light settings): 13 s on 4 vCPUs (AMD EPYC).", "Our DFT code, PBEsol+U relaxation, 3 runs (31 atoms, spin-polarised): from 17 s (36 k-points, 3 steps) to 29 s (140 k-points, 2 steps) on 16 vCPUs (AMD EPYC), summing to 75 s.", "Our DFT code, PBEsol+U single point with band energies, 2 runs (31 atoms, 140 k-points, spin-polarised): 23 s (bands at 30 k-points) and 26 s (bands at 102 k-points) on 16 vCPUs (AMD EPYC).", "Our DFT code, PBEsol+U DFPT permittivity and Born charges with their ground state (31 atoms, 64 k-points, further k-points of its own for the field's response, spin-polarised): 2.4 min on 16 vCPUs (AMD EPYC).", "phonopy, phonon spectrum and thermal properties from given force constants (31 atoms): 22 s on 4 vCPUs (AMD EPYC).", "phonopy, phonon density of states from given force constants (31 atoms): 9 s on 4 vCPUs (AMD EPYC).", "phonopy, phonon dispersion from given force constants (31 atoms): 2 s on 4 vCPUs (AMD EPYC).", "Together these used 146 vCPU-hours."]}}